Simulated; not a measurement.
{"formula": "SrZn3Al2", "space_group": "P6/mmm", "property": "orbital make-up of the electronic states", "method": {"name": "r²SCAN, with Löwdin's projections of the states", "program": "our DFT code", "known_error": "In our tests on 61 crystals, our DFT code and VASP agreed within 0.05 eV on a centre and 1 point on a share nine times in ten, but another choice of orbitals often changes a share by 10 to 60% of itself, and typically moves a centre by 0.1 eV, or by 0.3 for an early metal's d and 0.7 for a metal's p."}, "notes": ["Our DFT code projects the states on free atoms' orbitals, made orthogonal by Löwdin's method, and our own script averages over energy, so counts and shares are approximate.", "A shell's centre is the mean energy of the middle 80% of its filled states, over all its element's atoms, and its marks are the means around their 10% and 90% points. Its count includes its share of the bonds, so a formally empty shell has one too.", "In our tests against measurement (in arXiv:1505.05245 and arXiv:2007.11150), r²SCAN put the d states of Zn and Cd 1.6 to 3.2 eV too high.", "Energies are from the Fermi level, and states are counted down to −17 eV. A shell may have gaps between its marks, so its centre is a mean and needn't be a level. Weight in a distant band can pull a mark far out, and the centre too.", "Densities of states are of both spins, and are converged to about 5%, except beside narrow peaks and in dips. Those at the Fermi level are averaged over about 0.1 eV, so beside a steep edge they take in its tail.", "The empty d shell of Sr is projected on for the shares, and not for the counts.", "The d shell of Sr is wide enough to take in part of the neighbours' states, so its weight at the Fermi level can be too high."], "caution": "Some of these results are doubtful; see the notes after them.", "structure": {"cell": {"a": 5.644, "c": 4.125}, "sites": [["Sr", "1a", 0, 0, 0], ["Zn", "3g", 0.5, 0, 0.5], ["Al", "2c", "1/3", "2/3", 0]], "relaxed_in": "r²SCAN", "starting_structure": "a calculated one from the Alexandria database"}, "values": {"filled_shells": {"Zn 3d": {"electrons_per_atom": 9.9, "centre_eV": -7.89, "lower_mark_eV": -8.3, "upper_mark_eV": -7.6}, "Al 3p": {"electrons_per_atom": 3.0, "centre_eV": -3.58, "lower_mark_eV": -7.7, "upper_mark_eV": -0.9}}, "states_at_the_fermi_level_per_eV_per_atom": 0.27, "mean_states_per_eV_per_atom_in_ranges_from_the_fermi_level": {"−1.5 to 0 eV": 0.33, "−0.3 to 0 eV": 0.23, "0 to 0.3 eV": 0.33, "0 to 1.5 eV": 0.39}, "shares_at_the_fermi_level_percent": {"Al 3p": 31, "Sr 4d": 26, "Zn 3d": 2, "the rest": 41}, "states_at_the_fermi_level_per_eV_per_atom_of_its_element": {"Sr 4d": 0.42, "Zn 3d": 0.011, "Al 3p": 0.26}}, "ground_state": {"method": "r²SCAN", "program": "our DFT code", "energy_above_hull_meV_per_atom": 105, "magnetic_order": "none"}, "notes_on_the_results": {"notes": ["Within 1.5 eV of the Fermi level the density of states, per eV and atom and averaged over about 0.1 eV, is highest (0.56) at −1.40 eV. It stays above half of that from −2.18 to −0.78 eV, which reaches beyond those 1.5 eV. Within 1.5 eV of the Fermi level it is lowest (0.22) at −0.25 eV.", "The rest of the states lies in shells that aren't named, such as most elements' outer s, or in no orbital, as between the atoms. At the Fermi level it is so large that the named shells are a poor description. Most metals' empty p shells aren't projected on, so their neighbours' counts and shares take in part of that weight."]}, "run_times": {"this_property": ["Our DFT code, r²SCAN single point with density of states, 2 runs (6 atoms, 441 k-points, 3,136-point k-mesh for the density of states): 23 to 25 s each on 4 vCPUs (Intel Xeon).", "Of these, the runs added for the analysis of the shells (methods run: r²SCAN) used 1.7 vCPU-minutes.", "Of these, the runs added for the analysis of the Fermi level (methods run: r²SCAN) used 92 vCPU-seconds.", "A calculation may also rest on runs that weren't added for it."]}}